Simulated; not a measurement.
{"material": "amorphous Si₀.₉Ba₀.₁O₁.₉ on 4H-SiC", "family": "amorphous insulators on GaN and silicon carbide", "design": {"channel": "4H-SiC", "host": "Si", "guest": "Ba", "share": 0.1, "nitrogen": 0}, "what": "one cell of amorphous Si₀.₉Ba₀.₁O₁.₉", "formula": "Ba4O74Si35", "method": "Quenched from the melt with the learned potential PET-MAD, which also gave the vibrations, and relaxed with its cell in r²SCAN (our DFT code). The gap with vibrations is from one snapshot, so its difference from the gap at rest is noisy. A gap is at Γ. It passes over one filled level for every 20 anions, and up to as many empty ones that are spread over fewer than ten atoms. The optical permittivity is from r²SCAN in VASP.", "check_against_measurements": {"summary": "Barriers for holes were compared with 18 photoemission values from three groups, mostly of simple oxides on GaN. A change of insulator within one group's values was 0.63 eV off, against 1.03 eV for predicting no change, but among the metal oxides alone it was hardly better than predicting no change. Barriers for electrons failed the same check (1.6 eV off, no better than no change), and oxynitrides, the interface's own dipole and the other properties are unchecked.", "properties": {"barrier for holes": {"bar": "missed, with an error in a change of 0.63 eV, where 0.5 was allowed and predicting no change gives 1.03", "least_change_taken_as_resolved": "0.65 eV"}}, "failed": {"barrier for electrons": "an error in a change of 1.63 eV, against a bar of 0.50 and 1.60 for predicting no change"}}, "known_limit": "Against 12 measured cases on GaN and SiC, ten of this method's conduction edges were within about 0.8 eV, as often high as low. MgO's was about 3 eV too low, and that of an oxide of Al and Ti 1.5 eV too high. So a change in the barrier for electrons between insulators was no better than predicting none.", "caveats": ["By our own rule, a cell is partly crystallised if its cations' strongest Bragg peak is over half a perfect crystal's. Glassy ones have 0.15 to 0.4 of it, and some lie between.", "The hybrid's gaps of these glasses can miss those of real films by about 2 eV either way. Silica's is 9.9 eV against a measured 8.9 (Afanas'ev and Stesmans, 2000), and MgO's barriers on GaN are 2.3 eV for holes and 0.1 for electrons, against a measured 1.2 and 2.8 (Supardan and colleagues, 2019)."], "quench_ps": 13.8, "partly_crystallised": false, "density_g_cm3": 2.698, "optical_permittivity_zz": 2.306, "gap_ev": {"r2scan": 4.913, "hse06": 5.926, "dielectric_dependent_pbe0": 8.468, "dielectric_dependent_pbe0_with_vibrations": 8.161}, "cations": {"Ba": {"anions_around": 5.75, "median_bond_angstrom": 2.932}, "Si": {"anions_around": 4.029, "median_bond_angstrom": 1.625}}, "largest_force_left_ev_angstrom": 0.044, "structure_from_learned_potential": {"lattice_angstrom": [[11.944, 0.0, 0.0], [0.0, 11.944, 0.0], [0.0, 0.0, 11.944]], "sites_fractional": [["Si", 0.758, 0.1698, 0.6371], ["O", 0.4722, 0.0407, 0.9464], ["O", 0.6923, 0.068, 0.3459], ["O", 0.4276, 0.2974, 0.6114], ["O", 0.3857, 0.8842, 0.6989], ["Si", 0.8571, 0.9606, 0.7473], ["Ba", 0.7155, 0.8867, 0.5087], ["O", 0.8234, 0.6389, 0.4193], ["O", 0.2242, 0.1283, 0.7869], ["O", 0.9124, 0.018, 0.3945], ["O", 0.0586, 0.22, 0.7356], ["Si", 0.1738, 0.324, 0.2468], ["Si", 0.4512, 0.1683, 0.9342], ["O", 0.8318, 0.7328, 0.0104], ["O", 0.6196, 0.3266, 0.1983], ["O", 0.1778, 0.3256, 0.9055], ["Si", 0.6225, 0.0218, 0.2381], ["Si", 0.1725, 0.7046, 0.1082], ["O", 0.7027, 0.6729, 0.8318], ["Si", 0.1241, 0.6675, 0.5728], ["O", 0.9308, 0.4617, 0.3437], ["O", 0.5996, 0.7862, 0.6688], ["Si", 0.0332, 0.9793, 0.3494], ["Si", 0.2536, 0.5118, 0.4114], ["O", 0.3529, 0.4479, 0.9957], ["Si", 0.9155, 0.6478, 0.0766], ["O", 0.2027, 0.3526, 0.119], ["O", 0.7167, 0.4973, 0.2916], ["O", 0.8339, 0.2818, 0.6601], ["O", 0.922, 0.6677, 0.8255], ["O", 0.0281, 0.4182, 0.6454], ["Si", 0.271, 0.3384, 0.0041], ["Si", 0.8639, 0.6136, 0.5479], ["O", 0.2218, 0.216, 0.5779], ["O", 0.9906, 0.6494, 0.5636], ["O", 0.0572, 0.1547, 0.9496], ["Si", 0.2944, 0.3293, 0.6005], ["Si", 0.8153, 0.7403, 0.8747], ["O", 0.8771, 0.9059, 0.6308], ["Si", 0.6056, 0.2219, 0.1123], ["O", 0.7146, 0.9808, 0.1473], ["O", 0.4552, 0.0767, 0.6151], ["O", 0.4104, 0.6183, 0.1468], ["Si", 0.494, 0.1913, 0.6729], ["Ba", 0.5907, 0.4655, 0.8879], ["O", 0.2743, 0.9638, 0.5262], ["O", 0.539, 0.256, 0.0002], ["Ba", 0.6018, 0.4324, 0.5055], ["Si", 0.4273, 0.9064, 0.3456], ["Si", 0.8023, 0.0827, 0.1165], ["Si", 0.8393, 0.557, 0.3118], ["O", 0.8, 0.8689, 0.8366], ["Si", 0.1311, 0.4721, 0.7188], ["O", 0.3804, 0.785, 0.306], ["O", 0.871, 0.6265, 0.2016], ["Si", 0.8213, 0.1217, 0.372], ["Si", 0.396, 0.9523, 0.5891], ["Si", 0.8951, 0.4008, 0.67], ["O", 0.9661, 0.0041, 0.8176], ["Si", 0.1314, 0.9412, 0.1234], ["O", 0.9295, 0.5354, 0.9997], ["O", 0.3363, 0.2209, 0.9894], ["O", 0.2057, 0.0507, 0.1533], ["O", 0.8358, 0.4812, 0.5744], ["O", 0.781, 0.6853, 0.6235], ["O", 0.8606, 0.1252, 0.2294], ["O", 0.4675, 0.9072, 0.4766], ["O", 0.1738, 0.59, 0.6706], ["O", 0.191, 0.4353, 0.321], ["O", 0.1541, 0.7943, 0.6071], ["O", 0.4536, 0.6297, 0.93], ["O", 0.2608, 0.2244, 0.2836], ["O", 0.1294, 0.0756, 0.3564], ["O", 0.0992, 0.0261, 0.6191], ["O", 0.3662, 0.5704, 0.3593], ["Si", 0.2405, 0.0899, 0.2792], ["O", 0.213, 0.834, 0.1132], ["O", 0.2397, 0.6389, 0.0108], ["Si", 0.9925, 0.0356, 0.9448], ["O", 0.7796, 0.1207, 0.5152], ["O", 0.8406, 0.3595, 0.1802], ["O", 0.8819, 0.0408, 0.0189], ["O", 0.2138, 0.6567, 0.2291], ["O", 0.8702, 0.4526, 0.7952], ["O", 0.7265, 0.1833, 0.0656], ["O", 0.0398, 0.6998, 0.0904], ["O", 0.0432, 0.2901, 0.2586], ["O", 0.2396, 0.3901, 0.709], ["O", 0.5477, 0.1224, 0.1852], ["O", 0.3461, 0.0118, 0.3156], ["O", 0.2997, 0.4236, 0.5039], ["Si", 0.7168, 0.4205, 0.1724], ["Si", 0.3472, 0.6622, 0.2589], ["O", 0.4693, 0.2133, 0.8035], ["O", 0.0375, 0.9274, 0.223], ["O", 0.0778, 0.5046, 0.8389], ["O", 0.1781, 0.6131, 0.4597], ["Si", 0.3663, 0.5856, 0.018], ["O", 0.8566, 0.2575, 0.3827], ["Si", 0.9504, 0.5398, 0.8663], ["Si", 0.1325, 0.2101, 0.8534], ["Si", 0.1508, 0.1403, 0.6686], ["Ba", 0.4951, 0.8455, 0.8641], ["O", 0.6265, 0.2197, 0.6444], ["O", 0.0778, 0.8879, 0.4392], ["O", 0.6072, 0.553, 0.6703], ["O", 0.6956, 0.4856, 0.0613], ["Si", 0.9188, 0.3345, 0.2886], ["O", 0.0745, 0.9456, 0.0019], ["O", 0.7727, 0.0729, 0.7319], ["Si", 0.1496, 0.9179, 0.5506], ["Si", 0.6625, 0.6739, 0.6954], ["O", 0.545, 0.9194, 0.2777]]}, "structure_after_r2scan": {"lattice_angstrom": [[11.91, -0.017, 0.18], [-0.017, 11.694, -0.431], [0.18, -0.431, 12.021]], "sites_fractional": [["Si", 0.7622, 0.1684, 0.6383], ["O", 0.4701, 0.0341, 0.9329], ["O", 0.6885, 0.0608, 0.3423], ["O", 0.4335, 0.3011, 0.6234], ["O", 0.3797, 0.8721, 0.6806], ["Si", 0.8637, 0.96, 0.7446], ["Ba", 0.7105, 0.8758, 0.5141], ["O", 0.8208, 0.6466, 0.4261], ["O", 0.2226, 0.1355, 0.7759], ["O", 0.9129, 0.0184, 0.3876], ["O", 0.0597, 0.2388, 0.7445], ["Si", 0.1708, 0.3267, 0.2537], ["Si", 0.4487, 0.1648, 0.9369], ["O", 0.8281, 0.748, 0.0175], ["O", 0.6188, 0.3171, 0.2098], ["O", 0.1837, 0.3336, 0.915], ["Si", 0.6215, 0.0093, 0.2335], ["Si", 0.1675, 0.6928, 0.1046], ["O", 0.7024, 0.6773, 0.8397], ["Si", 0.1254, 0.6803, 0.5826], ["O", 0.9268, 0.4682, 0.3354], ["O", 0.5997, 0.7731, 0.6734], ["Si", 0.0361, 0.9786, 0.3436], ["Si", 0.2643, 0.512, 0.4198], ["O", 0.3672, 0.4369, 0.0016], ["Si", 0.9043, 0.6566, 0.0791], ["O", 0.207, 0.3637, 0.1314], ["O", 0.7136, 0.5003, 0.2947], ["O", 0.8412, 0.2824, 0.6504], ["O", 0.9245, 0.6755, 0.8334], ["O", 0.0355, 0.4262, 0.6415], ["Si", 0.2737, 0.3372, 0.0138], ["Si", 0.8697, 0.615, 0.5469], ["O", 0.2236, 0.2312, 0.5777], ["O", 0.9975, 0.6504, 0.5518], ["O", 0.0625, 0.1564, 0.9499], ["Si", 0.3044, 0.342, 0.6037], ["Si", 0.8139, 0.75, 0.8815], ["O", 0.88, 0.9008, 0.6249], ["Si", 0.6025, 0.2102, 0.1172], ["O", 0.7163, 0.9661, 0.1404], ["O", 0.4554, 0.0763, 0.6243], ["O", 0.4066, 0.6258, 0.1398], ["Si", 0.4952, 0.1953, 0.6833], ["Ba", 0.5963, 0.4534, 0.8869], ["O", 0.2707, 0.9752, 0.5289], ["O", 0.535, 0.2481, 0.0126], ["Ba", 0.6277, 0.405, 0.5016], ["Si", 0.424, 0.907, 0.342], ["Si", 0.8024, 0.0714, 0.1123], ["Si", 0.8351, 0.5647, 0.311], ["O", 0.8039, 0.8757, 0.8362], ["Si", 0.1305, 0.487, 0.7233], ["O", 0.3639, 0.7861, 0.3099], ["O", 0.8604, 0.6388, 0.2053], ["Si", 0.8172, 0.1178, 0.368], ["Si", 0.3915, 0.9533, 0.5856], ["Si", 0.9012, 0.4053, 0.6618], ["O", 0.9766, 0.0004, 0.8119], ["Si", 0.1373, 0.9357, 0.1148], ["O", 0.9077, 0.5388, 0.9974], ["O", 0.3293, 0.2114, 0.9948], ["O", 0.2155, 0.0445, 0.1509], ["O", 0.8467, 0.4783, 0.5642], ["O", 0.791, 0.6827, 0.6374], ["O", 0.8576, 0.1184, 0.2265], ["O", 0.4667, 0.9128, 0.4699], ["O", 0.159, 0.6146, 0.6897], ["O", 0.1802, 0.4335, 0.3454], ["O", 0.1414, 0.815, 0.6114], ["O", 0.4511, 0.6199, 0.9218], ["O", 0.2615, 0.2288, 0.282], ["O", 0.1299, 0.0797, 0.3531], ["O", 0.0867, 0.0477, 0.6056], ["O", 0.3635, 0.5639, 0.3428], ["Si", 0.2439, 0.0914, 0.2775], ["O", 0.2151, 0.8228, 0.1015], ["O", 0.235, 0.6161, 0.0076], ["Si", 0.0023, 0.0319, 0.9406], ["O", 0.7729, 0.1183, 0.5118], ["O", 0.837, 0.3518, 0.178], ["O", 0.8897, 0.0325, 0.0154], ["O", 0.2035, 0.652, 0.2253], ["O", 0.8657, 0.4598, 0.7871], ["O", 0.7234, 0.1685, 0.0649], ["O", 0.0345, 0.6955, 0.0887], ["O", 0.04, 0.2868, 0.2555], ["O", 0.2467, 0.4144, 0.7107], ["O", 0.5456, 0.1088, 0.1851], ["O", 0.3486, 0.0177, 0.3173], ["O", 0.3217, 0.4275, 0.5042], ["Si", 0.7123, 0.4135, 0.1762], ["Si", 0.337, 0.6594, 0.2547], ["O", 0.4689, 0.2218, 0.8144], ["O", 0.0419, 0.9239, 0.2147], ["O", 0.0717, 0.5044, 0.8457], ["O", 0.2028, 0.6228, 0.4804], ["Si", 0.3675, 0.5786, 0.014], ["O", 0.8466, 0.261, 0.3806], ["Si", 0.9434, 0.5446, 0.8676], ["Si", 0.1337, 0.218, 0.8561], ["Si", 0.1486, 0.1576, 0.6641], ["Ba", 0.4684, 0.8309, 0.8518], ["O", 0.6303, 0.2195, 0.6579], ["O", 0.0818, 0.8899, 0.4297], ["O", 0.6225, 0.5371, 0.6748], ["O", 0.6859, 0.4723, 0.0683], ["Si", 0.9134, 0.3328, 0.2849], ["O", 0.0858, 0.9438, 0.9936], ["O", 0.7837, 0.0774, 0.7312], ["Si", 0.1428, 0.9303, 0.5453], ["Si", 0.6687, 0.665, 0.703], ["O", 0.5406, 0.9067, 0.2677]]}, "run_times": ["r²SCAN and HSE06 on the channel's crystal in our DFT code (8 atoms): 8 s on 16 vCPUs (Intel Xeon).", "melt, quench and vibrations of the glass with PET-MAD, 6 runs (113 atoms): 2,093 to 2,197 s each on 4 vCPUs (AMD EPYC).", "r²SCAN relaxation of the glass in our DFT code, 6 runs (113 atoms): 228 to 357 s each on 16 vCPUs (AMD EPYC, Intel Xeon).", "levels of the glass in our DFT code, once with HSE06 and twice with dielectric-dependent PBE0, 6 runs (113 atoms): 229 to 503 s each on 16 vCPUs (AMD EPYC, Intel Xeon).", "melt and quench of the insulator on the channel with PET-MAD, 10 runs (287 atoms): 700 to 5,873 s each on 16 vCPUs (AMD EPYC, Intel Xeon).", "r²SCAN relaxation of the stack in our DFT code, 10 runs (383 atoms): 205 to 491 s each on 16 vCPUs (Intel Xeon)."]}